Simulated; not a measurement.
{"formula": "Fr3CoF6", "space_group": "P-1", "property": "relaxed structure and formation energy", "method": {"name": "r²SCAN+U (U = 2.3 eV on Co)", "program": "dft", "known_error": "On oxides and halides with a U in our tests, it missed measured formation enthalpies by 0.03 eV per atom and volumes by 1% on average."}, "notes": ["DFT took every step of the relaxation. No distortion of lower symmetry was looked for, except any that an order of spins or orbitals brings, so the crystal may be unstable against one.", "The values with spin–orbit coupling rest on a further run, with no atom moved and the spins started along c. All the others leave it out.", "The hull is built from a list of measured and predicted phases of these elements, in the same method. Most of those were relaxed by a learned potential and then loosely by DFT, which in a few left the potential's cell as it was.", "The energies of the metals with a U, and of O₂, F₂ and Cl₂, each have a shift that is fitted to measured formation enthalpies.", "In our tests on fluorides of Cr and Co, the method favoured the metal's higher valence by about 0.2 eV per metal atom, which bears on the energy above the hull.", "A label such as Fr1 counts that element's sites, in the structure's order.", "The formation energy is relative to bcc Fr (a calculated form, as the solid has never been made), Co's fitted energy and F₂'s fitted energy.", "Nearly all the compounds of Fr from which the hull is built are copies of like elements' compounds, so a missing competing phase is likelier than usual.", "Francium has no stable isotope, so this crystal is radioactive.", "Its gap is called direct or indirect in the zone of the magnetic cell, which is twice as large as the crystal's primitive cell and folds its bands.", "In our tests on five chlorides and bromides, the gap in r²SCAN with a U was up to 1.5 eV too narrow. We have tested no fluoride, whose gap may be several eV too narrow.", "r²SCAN+U can choose the wrong magnetic order, or give one to a crystal that really has none.", "With a U, an order of the d orbitals can distort a crystal far more than it really does."], "caution": "Some of these results are doubtful; see the notes after them.", "values": {"formation_energy_eV_per_atom": -2.671, "energy_above_hull_meV_per_atom": 0, "band_gap_eV": 2.6, "gap_is_direct": false, "least_direct_gap_eV": 2.62, "density_g_per_cm3": 6.35, "volume_Å3_per_atom": 22.02, "magnetic_order": "antiferromagnetic", "kind_of_order_is_decided_in_this_method": true, "net_moment_μB_per_formula_unit": 0.0, "formation_energy_with_spin_orbit_eV_per_atom": -2.672, "band_gap_with_spin_orbit_eV": 2.55, "dimensions_of_bonding": 3, "is_polar": false, "nearest_neighbours_Å": {"Co–F": 1.9, "Fr–F": 2.92}, "neighbours": {"Fr1": "6 F (4 at 2.92 and 2 at 2.93 Å) [FrF₆ octahedron, angles 85 to 95°]", "Fr2": "12 F at 3.12 to 3.85 Å", "Co": "6 F (2 at 1.90, 2 at 1.93 and 2 at 1.96 Å) [CoF₆ octahedron]", "F1": "1 Co at 1.93 Å and 5 Fr (3 at 2.92 to 3.19 and 2 at 3.59 to 3.82 Å)", "F2": "1 Co at 1.96 Å and 5 Fr at 2.92 to 3.84 Å", "F3": "1 Co at 1.90 Å and 4 Fr at 2.93 to 3.44 Å"}, "lowest_mixture_of_other_formulas": [{"formula": "Fr2CoF5", "space_group": "P4/mmm", "share_of_atoms": 0.8, "formation_energy_eV_per_atom": -2.627, "structure_is_by_analogy": true}, {"formula": "FrF", "space_group": "Fm-3m", "share_of_atoms": 0.2, "formation_energy_eV_per_atom": -2.771, "structure_is_by_analogy": true}], "energy_above_that_mixture_meV_per_atom": -15}, "structure": {"cell": {"a": 6.639, "b": 6.677, "c": 6.858, "alpha": 61.02, "beta": 61.83, "gamma": 60.44}, "sites": [["Fr", "1a", 0, 0, 0], ["Fr", "2i", 0.2507, 0.2437, 0.2629], ["Co", "1h", 0.5, 0.5, 0.5], ["F", "2i", 0.2662, 0.3346, 0.6616], ["F", "2i", 0.2784, 0.7413, 0.6607], ["F", "2i", 0.3649, 0.7016, 0.2484]], "relaxed_in": "r²SCAN+U (U = 2.3 eV on Co)", "before_relaxation": {"source": "a guess, made by putting other elements into another crystal's structure, with its cell estimated from like compounds, by learned potentials and a fit to DFT's volumes", "space_group": "Fm-3m", "cell": {"a": 9.469}, "sites": [["Fr", "4a", 0, 0, 0], ["Fr", "8c", 0.25, 0.25, 0.25], ["Co", "4b", 0.5, 0.5, 0.5], ["F", "24e", 0.3001, 0, 0]]}}, "notes_on_the_results": {"notes": ["The lowest orders that were compared lie within 1 meV per magnetic atom of each other, so in this method the crystal would order only below about 10 K, if at all, unless other pairs of spins couple more strongly.", "The crystal's relaxation began in space group Fm-3m with 10 atoms in the primitive cell, and didn't keep that symmetry.", "Another structure of this formula, one built by analogy with a form of Cs₃CoF₆, in space group Fm-3m, lies 3 meV per atom above the crystal, which counts as a tie, and has nearly the same volume.", "Occupations of the d shells' natural orbitals, out of 1 for each spin, with U = 2.3 eV on Co: Co, majority 1.00 × 3, 0.99 × 2 and minority 1.00, 0.29, 0.23, 0.10 × 2.", "The electrons with a U may settle in several states, and this is the lowest that a search found in this cell. The orbitals with a U have less symmetry than the starting structure, and the atoms were free to follow."]}, "run_times": {"relaxation_and_ground_state": ["r²SCAN+U single point, 16 runs (10 atoms): from 17 s (3×3×3 k-mesh, light settings) to 2.8 min (48 k-points, spin-polarised) on 4 vCPUs (Intel Xeon), summing to 13 min.", "r²SCAN+U single point, 10 runs (20 atoms, spin-polarised): from 8 s (18 k-points, light settings) to 81 s (108 k-points) on 16 vCPUs, summing to 3.5 min.", "r²SCAN+U search for the lowest filling of the orbitals, 3 runs (spin-polarised, light settings): from 34 s (20 atoms, 12 k-points) to 4.7 min (10 atoms, 16 k-points) on 4 vCPUs (Intel Xeon), summing to 7.5 min.", "r²SCAN+U relaxation, 2 runs (10 atoms, spin-polarised): 4.0 min (4×4×4 k-mesh, 7 steps) and 4.1 min (48 k-points, 10 steps) on 4 vCPUs (Intel Xeon).", "r²SCAN+U relaxation, 5 runs (10 atoms): from 36 s (6×6×6 k-mesh, 2 steps) to 3.1 min (6×6×6 k-mesh, spin-polarised, 2 steps) on 16 vCPUs, summing to 7.6 min.", "r²SCAN+U relaxation, unconverged (10 atoms, 48 k-points, spin-polarised, 30 steps): 41 min on 4 vCPUs (Intel Xeon).", "r²SCAN+U single point with band energies, 3 runs (20 atoms, spin-polarised): from 28 s (18 k-points, bands at 12 k-points) to 2.0 min (108 k-points, bands at 51 k-points) on 16 vCPUs, summing to 4.3 min.", "r²SCAN+U+SOC single point with band energies (20 atoms, 18 k-points, bands at 12 k-points): 10 min on 16 vCPUs (Intel Xeon).", "Together these used 11 vCPU-hours."]}}